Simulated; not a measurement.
{"formula": "NaGdSe2", "space_group": "R-3m", "property": "magnetic ground state among collinear orders", "method": {"name": "r²SCAN+rVV10", "program": "dft", "known_error": "On compounds whose moments are Gd's in our tests, it told rightly whether a magnet has a net moment or is an antiferromagnet in 74 of 88, and gave a net moment to 14 of the 68 antiferromagnets. Its competing phases and elements may have used one too. Put on one zero, their energies agreed within 0.13 meV per atom in nine of ten, but about one magnetic run in fifty ended in another state."}, "notes": ["The moments are spins alone, and a site's is that within a sphere whose radius is about 0.4 of its atom's shortest bond.", "The gap in r²SCAN+rVV10 is typically 20 to 30% too narrow, by our tests.", "The nearest spins form triangles, whose three spins can't all be opposed. So a non-collinear order, which this search leaves out, may be lower."], "caution": "Some of these results are doubtful; see the notes after them.", "structure": {"cell": {"a": 4.155, "c": 20.582}, "sites": [["Na", "3a", 0, 0, 0], ["Gd", "3b", 0, 0, 0.5], ["Se", "6c", 0, 0, 0.2451]], "relaxed_in": "r²SCAN+rVV10", "starting_structure": "a calculated one from the Materials Project"}, "values": {"magnetic_order": "antiferromagnetic", "kind_of_order_is_decided_in_this_method": true, "net_moment_μB_per_formula_unit": 0.0, "site_moments_μB": {"Gd": [6.99, -6.99]}, "list_of_orders": [{"order": "the ground state's order (spins opposed in 2/3 of the Gd–Gd pairs at 4.15 Å, 2/3 at 7.20 Å and 2/3 at 7.27 Å)", "energy_meV_per_magnetic_atom": -1.7}, {"order": "spins opposed in 2/3 of the Gd–Gd pairs at 4.15 Å, 1/3 at 7.20 Å and 1/3 at 7.27 Å", "energy_meV_per_magnetic_atom": -1.7}, {"order": "spins opposed in 2/3 of the Gd–Gd pairs at 4.15 Å, 2/3 at 7.20 Å and 1/3 at 7.27 Å", "energy_meV_per_magnetic_atom": -1.6}, {"order": "spins opposed in none of the Gd–Gd pairs at 4.15 Å, none at 7.20 Å and all at 7.27 Å", "energy_meV_per_magnetic_atom": -0.1}, {"order": "parallel spins", "energy_meV_per_magnetic_atom": 0}]}, "ground_state": {"method": "r²SCAN+rVV10", "program": "dft", "energy_above_hull_meV_per_atom": 0}, "notes_on_the_results": {"notes": ["By their coarse meshes of k-points, the list's energies can be several meV off.", "Spins are opposed in 2/3 of the Gd–Gd pairs at 4.15 Å. The spins form alternating (012) layers, 3.4 Å apart.", "This is the lowest state found from five collinear starts. The list's distances and energies, per Gd, are from rougher runs with fewer k-points, on the structure relaxed from parallel spins. With the full k-points, and relaxed only where that promised a gain, this state lies 1.5 meV per Gd below parallel spins. Relaxing this order promised next to no gain, so its structure is the one to which the parallel start relaxed."]}}